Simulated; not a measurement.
{"film": "amorphous InGaZnO₄ (cooled at 270 K/ps)", "atoms_in_a_cell": {"In": 24, "Ga": 24, "Zn": 24, "O": 96}, "method": "Plane-wave PAW calculations in our DFT code, on periodic amorphous cells of about 72 metal atoms, which a learned potential quenched and r²SCAN relaxed. The other methods are single points there, and the nuclei are at rest. DD-PBE0 has 1/ε∞ of exact exchange, and HISS is a double range-separated hybrid. DD-RSH-CAM has Thomas and Fermi's range here, counting the d shells, which isn't fitted to ε(q) as the published method's is. In the gaps that share is 0.279 and that range 1.28 Å⁻¹, while for ε∞ DD-PBE0's share is 1.11 over r²SCAN's ε∞ of the cell. The structures are from the one k-point (¼, ¼, ¼), and the levels and masses from a 2×2×2 mesh that includes Γ. Permittivities are by perturbation theory, with the field on a shifted 2×2×2 mesh. The middle of the smooth cutoff is at 540 eV, or 510 in the hybrids and 570 in TASK, and the ageing's trials were at 330.", "film's_making": "The film is modelled by 8 cubic, periodic and stoichiometric cells of 168 atoms, with no surface and no hydrogen of their own. A learned potential cooled each from a melt, at 270 K/ps from 1,900 to 700 K, at no pressure. r²SCAN relaxed the cells to zero pressure, though a cube keeps a shear stress of about 1 GPa, and aged them: it put a vacancy (neutral, and +2) or a proton at each O, or a hydride beside each metal atom, relaxed, undid that and relaxed again, and kept any form that was over 0.04 eV lower with no O–O or metal–metal bond. A wider search can still find lower ones. A sputtered or ALD film isn't made so, and its structure may differ.", "definitions": "The gap is from the highest filled level to the lowest empty one. The former is a localised tail state, so it isn't a Tauc gap. An edge's zero is the electrostatic potential within 0.5 Å of the O nuclei, less the free atom's, as a mean. It depends on the PAW datasets, so only changes between films in one method mean anything. Those aren't band offsets, since the zero moves with O's neighbours, as a core level does. The mass is the mean of three at the conduction band's minimum, with no carriers. The ions' part is harmonic and at fixed strain, and one soft mode can raise it greatly, so a film's is its cells' median. A metal atom is bonded to each O within 2.65 Å for In, 2.4 for Ga and 2.5 for Zn. The number of atoms that a state is spread over is the inverse of the sum of their shares' squares. Bragg strength is the mean of the three largest |⟨exp(ik·r)⟩|², and crystal-like atoms are counted by Steinhardt's q₆, each for the more ordered of the cations and the anions. A cell that passed 0.35 or 25% was dropped.", "known_errors": "In one cell of InGaZnO₄, Γ alone gave gaps within 0.05 eV (1.1%) of this mesh's in r²SCAN, TASK, HSE06, PBE0, DD-RSH-CAM and G₀W₀, and finer meshes raised r²SCAN's ε∞ by 0.4%. G₀W₀'s gap there, at Γ, was 21% wider from HSE06 than from r²SCAN. Before any ageing, eight cells of InGaZnO₄ that were three times as large had mean gaps at Γ 11 ± 4% narrower in r²SCAN and 7 ± 2% in HSE06 than eight of this size (with standard errors). So the gap isn't converged in size, probably since a larger cell holds a deeper tail state. In r²SCAN those cells were 1.3 ± 0.8% denser, and their mean bonds 0.1 to 0.2% longer. For ten cells drawn at random across the films, r²SCAN in VASP (at 600 eV, with its own PAW datasets) gave gaps at Γ 1.2 to 2.7% narrower than our DFT code's, and pressures of 0.8 to 1.1 GPa, which our DFT code's stiffnesses turn into 0.8 to 1.2% more volume. With harder datasets, at 750 eV and Γ alone, one of them had −0.6 GPa.", "lab_check": "Against measured films, r²SCAN's densities of InGaZnO₄, In₂O₃ and Ga₂O₃ were 2.3% off and the peaks of six bond lengths 0.9% (root mean squares), within our bars of 5 and 2%. Ten measured gaps, of eight compositions from In:Ga:Zn 1:0:1 to Ga₂O₃, were compared with the nearest of ours. On average HSE06's were 21% too narrow, which misses our bar of 15%, r²SCAN's 56%, TASK's 25% and those of G₀W₀ on r²SCAN 6%, while HISS's were 8% too wide, DD-PBE0's 9% and DD-RSH-CAM's 34%. A measured gap is an extrapolated onset, which leaves out the tail states that set these. HSE06's changes with composition were off by 18% of the measured changes (0.14 eV), within our bar of 50%. With no bar set, for InGaZnO₄ and Ga₂O₃ the root of DD-PBE0's ε∞ was 3 to 5% under the refractive index at 620 to 980 nm, and that ε∞ with the ions' part was 1 and 10% over the static permittivity. The masses and edges weren't checked.", "cell": 6, "structure_in_r²SCAN": {"cube's_side_Å": 12.9061, "positions_Å": ["In 12.846 12.161 5.110", "In 4.367 12.466 12.774", "In 8.014 4.752 1.502", "In 11.867 12.596 8.676", "In 2.466 7.669 4.890", "In 6.862 8.373 10.491", "In 3.247 8.540 1.653", "In 1.154 1.786 7.837", "In 1.241 5.963 1.186", "In 12.559 3.099 4.872", "In 4.545 9.540 7.635", "In 7.386 10.706 12.700", "In 9.600 9.355 7.912", "In 3.685 6.048 11.787", "In 5.963 1.739 9.836", "In 6.676 4.856 10.869", "In 0.845 6.267 10.486", "In 0.835 0.140 11.420", "In 11.382 7.656 12.760", "In 12.336 9.416 10.198", "In 1.912 12.028 2.425", "In 0.118 9.076 2.968", "In 3.645 12.068 5.865", "In 4.261 6.377 8.275", "Ga 10.276 8.400 4.853", "Ga 8.876 3.662 9.232", "Ga 5.122 6.422 3.242", "Ga 1.831 10.465 12.675", "Ga 6.865 1.154 5.196", "Ga 1.291 5.111 7.162", "Ga 7.857 6.564 3.891", "Ga 10.650 10.409 0.742", "Ga 3.418 3.713 9.206", "Ga 5.512 9.167 4.186", "Ga 12.365 6.276 4.883", "Ga 9.515 5.920 6.704", "Ga 12.887 9.634 6.623", "Ga 8.677 0.727 8.211", "Ga 4.174 1.259 2.427", "Ga 2.831 4.122 3.402", "Ga 6.063 11.722 9.770", "Ga 11.162 0.002 2.609", "Ga 8.246 9.305 2.554", "Ga 9.170 11.330 5.018", "Ga 6.694 11.416 6.392", "Ga 9.621 10.478 10.635", "Ga 10.408 4.608 11.921", "Ga 9.051 3.650 4.633", "Zn 6.412 7.385 0.385", "Zn 5.555 3.096 0.359", "Zn 10.104 1.053 5.894", "Zn 8.227 2.438 12.191", "Zn 9.561 6.711 9.772", "Zn 10.993 5.261 2.344", "Zn 2.797 3.077 0.155", "Zn 11.052 1.972 10.495", "Zn 5.960 3.489 3.939", "Zn 10.450 2.317 1.297", "Zn 6.698 4.007 7.003", "Zn 11.982 7.142 7.959", "Zn 5.954 11.849 2.589", "Zn 2.331 11.395 8.991", "Zn 0.801 2.210 1.657", "Zn 10.300 12.876 12.314", "Zn 11.796 3.895 8.429", "Zn 4.483 1.923 6.782", "Zn 2.218 8.429 8.665", "Zn 7.058 6.896 7.901", "Zn 0.701 3.368 11.165", "Zn 1.999 1.410 4.723", "Zn 4.223 9.239 11.169", "Zn 7.699 1.320 2.385", "O 11.580 9.023 1.456", "O 10.911 8.053 9.241", "O 1.769 3.348 4.645", "O 5.633 8.076 8.669", "O 8.877 7.322 7.747", "O 8.214 7.500 2.330", "O 3.745 8.905 3.735", "O 2.720 6.925 9.810", "O 7.594 8.665 12.472", "O 1.079 6.341 5.788", "O 3.289 9.816 9.588", "O 9.047 7.098 5.163", "O 5.930 11.045 8.087", "O 0.849 9.291 5.034", "O 7.256 0.194 9.267", "O 8.422 9.557 9.632", "O 5.138 7.554 11.576", "O 2.094 12.198 4.549", "O 3.620 10.011 12.833", "O 12.783 11.425 7.022", "O 0.095 7.888 11.432", "O 11.733 3.825 10.856", "O 1.567 4.991 11.911", "O 11.325 6.173 6.413", "O 10.015 1.851 12.318", "O 1.795 2.978 9.581", "O 11.055 9.176 6.356", "O 10.060 4.221 0.830", "O 0.225 3.648 6.919", "O 6.177 7.460 4.437", "O 10.608 12.451 4.584", "O 1.797 4.031 1.808", "O 9.197 4.994 3.287", "O 9.516 0.836 2.175", "O 1.554 10.048 1.608", "O 10.534 2.741 5.142", "O 6.936 5.541 12.874", "O 0.153 1.216 5.678", "O 10.038 4.854 8.445", "O 4.432 2.310 8.650", "O 0.394 8.776 8.224", "O 0.175 5.650 8.641", "O 2.904 10.831 7.250", "O 12.114 6.091 1.016", "O 5.339 10.270 5.664", "O 7.565 12.236 4.823", "O 0.784 10.732 11.207", "O 12.020 1.749 2.413", "O 6.013 10.352 10.975", "O 6.442 2.785 11.504", "O 12.134 1.883 8.680", "O 10.926 10.756 9.301", "O 10.300 6.390 11.576", "O 5.486 0.116 6.172", "O 4.580 4.931 10.059", "O 2.150 12.325 12.901", "O 3.278 7.878 6.970", "O 4.009 12.211 2.165", "O 5.030 7.413 1.723", "O 7.079 3.542 8.898", "O 11.667 7.677 3.913", "O 6.561 10.041 2.947", "O 4.311 3.050 3.069", "O 3.542 5.785 3.907", "O 8.441 10.585 6.591", "O 9.435 1.944 9.366", "O 4.914 12.894 10.699", "O 5.933 0.819 3.241", "O 7.745 2.506 4.032", "O 7.588 6.463 9.909", "O 4.174 4.362 12.900", "O 2.987 4.753 7.691", "O 6.573 5.213 3.189", "O 11.321 12.090 0.861", "O 8.818 4.089 11.067", "O 1.197 12.867 9.278", "O 12.707 11.717 3.088", "O 2.517 7.236 0.189", "O 2.198 1.238 2.671", "O 1.519 7.472 2.828", "O 5.839 5.702 7.146", "O 7.353 2.791 1.108", "O 8.171 1.405 6.572", "O 10.166 12.813 7.493", "O 8.856 11.794 11.601", "O 8.905 10.470 1.322", "O 2.764 1.135 6.581", "O 9.413 9.783 3.979", "O 10.732 9.635 11.899", "O 8.388 4.610 6.062", "O 12.206 4.841 3.787", "O 5.805 2.785 5.761", "O 11.739 0.150 10.875", "O 6.287 12.162 0.654", "O 1.139 2.039 12.537", "O 4.229 1.613 0.572"], "greatest_shear_stress_from_being_held_cubic_GPa": 1.5}, "network_in_r²SCAN": {"percent_of_atoms_by_their_number_of_bonds": {"In": {"4": 4, "5": 42, "6": 54}, "Ga": {"4": 75, "5": 21, "6": 4}, "Zn": {"3": 4, "4": 79, "5": 17}, "O": {"2": 1, "3": 50, "4": 49}}, "bonds'_quartiles_Å": {"In–O": [2.098, 2.165, 2.248], "Ga–O": [1.838, 1.863, 1.907], "Zn–O": [1.94, 1.981, 2.049]}, "percent_of_linked_polyhedra_that_share": {"a corner": 80, "an edge": 20, "a face": 0}, "radius_of_a_cell's_widest_void_to_the_nuclei_Å": 2.4, "Bragg_strength": 0.18, "percent_of_crystal-like_atoms": 0, "mean_Bader_charges_e": {"In": 1.94, "Ga": 1.94, "Zn": 1.31, "O": -1.3}}, "edge_states_in_HSE06": {"highest_filled": {"atoms_that_it_is_spread_over": 11, "percent_on": {"In": 2, "Ga": 1, "Zn": 12, "O": 86}}, "lowest_empty": {"atoms_that_it_is_spread_over": 138, "percent_on": {"In": 24, "Ga": 12, "Zn": 13, "O": 51}}}, "warnings_on_these_values": ["permittivities: soft_polar_mode"], "values": {"gap, in eV": {"r²SCAN": 1.33, "TASK": 2.29, "HSE06": 2.44, "HISS": 3.37, "DD-PBE0": 3.42, "DD-RSH-CAM": 4.21, "G₀W₀ on r²SCAN": 2.87}, "valence edge against a reference at the O atoms, in eV": {"r²SCAN": -10.15, "TASK": -10.66, "HSE06": -10.99, "HISS": -12.02, "DD-PBE0": -11.62, "DD-RSH-CAM": -12.44}, "conduction edge against a reference at the O atoms, in eV": {"r²SCAN": -8.83, "TASK": -8.37, "HSE06": -8.55, "HISS": -8.66, "DD-PBE0": -8.19, "DD-RSH-CAM": -8.22}, "electron's effective mass, in m₀": {"r²SCAN": 0.24, "TASK": 0.299, "HSE06": 0.266}, "optical permittivity ε∞": {"r²SCAN": 4.05, "DD-PBE0": 3.63}, "ions' part of the static permittivity": {"r²SCAN": 8.4}, "density, in g/cm³": {"r²SCAN": 5.82}, "mean In–O bond, in Å": {"r²SCAN": 2.184}, "mean Ga–O bond, in Å": {"r²SCAN": 1.888}, "mean Zn–O bond, in Å": {"r²SCAN": 2.001}, "mean number of bonds of In": {"r²SCAN": 5.5}, "mean number of bonds of Ga": {"r²SCAN": 4.29}, "mean number of bonds of Zn": {"r²SCAN": 4.12}, "mean number of bonds of O": {"r²SCAN": 3.48}}, "ageing_in_r²SCAN": {"trials": 580, "of_which_lowered_the_cell": 21, "lower_forms_taken": 9, "each_cell's_fall_in_energy_eV": [2.33], "like_trials_afterwards_at_random_sites": 24, "falls_of_over_0.04_eV_in_those": [0.07]}, "note_on_the_runs": "A run of the ageing, or of its test, holds dozens to hundreds of relaxations, of which only the longest gives the steps and atoms below. A figure in a warning there is one run's.", "run_times": ["anneals by molecular dynamics, and relaxations with a learned potential, and not DFT, 2 runs (168 atoms): 137 to 301 s each on one shared H100.", "r²SCAN relaxation of the atoms and the volume, in our DFT code, 3 runs (168 atoms): 11 to 13 s each on one H200.", "r²SCAN relaxations that age the cell, in our DFT code, 2 runs (167 to 169 atoms): 979 to 1,218 s each on one H200.", "permittivities by perturbation theory, in r²SCAN and then DD-PBE0, in our DFT code (168 atoms): 171 s on one H200.", "single points in r²SCAN, TASK, HSE06, HISS, DD-PBE0, DD-RSH-CAM, with the search for lower states, in our DFT code (168 atoms): 186 s on one H200.", "G₀W₀ on r²SCAN, in our DFT code (168 atoms): 44 s on one H200.", "effective masses by perturbation theory, in r²SCAN, TASK and HSE06, in our DFT code (168 atoms): 28 s on one H200.", "r²SCAN relaxations that test the cell's ageing, in our DFT code (167 atoms): 100 s on one H200."]}